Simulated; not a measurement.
{"formula": "La5Zn2Al", "space_group": "I4/mcm", "property": "magnetic ground state among collinear orders", "method": {"name": "r²SCAN", "program": "dft", "known_error": "On metals with no moment on V to Ni or in an f shell in our tests, it told rightly whether a magnet has a net moment or is an antiferromagnet in 4 of 7, gave moments to 7 of 18 that have no magnetic order, and made weak magnets' moments several times too large. Its competing phases and elements may have used any of our builds. Put on one zero, their energies agreed within 0.13 meV per atom in nine of ten, but about one magnetic run in fifty ended in another state."}, "notes": ["The moments are spins alone, and a site's is that within a sphere whose radius is about 0.4 of its atom's shortest bond.", "A label such as La1 counts that element's sites, in the structure's order.", "The polarisation is averaged over about 0.1 eV."], "caution": "Some of these results are doubtful; see the notes after them.", "values": {"magnetic_order": "ferromagnetic", "kind_of_order_is_decided_in_this_method": true, "net_moment_μB_per_formula_unit": 0.35, "magnetisation_T": 0.017, "site_moments_μB": {"La1": 0.13, "Zn": 0.05}, "spin_polarisation_at_fermi_level_percent": 14, "list_of_orders": [{"order": "parallel spins", "energy_meV_per_magnetic_atom": 0}, {"order": "no moments", "energy_meV_per_magnetic_atom": 4.4}]}, "structure": {"cell": {"a": 8.607, "c": 12.844}, "sites": [["La", "4c", 0, 0, 0], ["La", "16l", 0.1602, 0.6602, 0.1497], ["Zn", "8h", 0.3651, 0.8651, 0], ["Al", "4a", 0, 0, 0.25]], "relaxed_in": "r²SCAN", "starting_structure": "a calculated one from the Alexandria database"}, "ground_state": {"method": "r²SCAN", "program": "dft", "energy_above_hull_meV_per_atom": 33}, "notes_on_the_results": {"notes": ["By their coarse meshes of k-points, the list's energies can be several meV off.", "DFT often gives a metal weak moments that the real one lacks, so this one's may not be real.", "This is the lowest state found from seven collinear starts. The list's distances and energies, per magnetic atom, are from rougher runs with fewer k-points, on the structure relaxed from parallel spins. With the full k-points, and relaxed only where that promised a gain, the best other state lies 15.4 meV per magnetic atom higher. The atoms that count as magnetic here are 1/5 of the La."]}}